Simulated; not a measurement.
{"material": "amorphous Zn₆₄Sn₂₉Ga₇ oxide", "family": "amorphous oxide semiconductors", "design": {"base": "Zn", "second": "Sn", "second_percent": 29, "third": "Ga", "third_percent": 7, "fourth": null, "fourth_percent": 0}, "nominal_atomic_percent": {"Ga": 3.01, "O": 56.99, "Sn": 12.47, "Zn": 27.53}, "method": "One cell of this glass, which learned potentials quenched from the melt and DFT then relaxed. One cell's values scatter about the glass's. Springs kept the hot anions from pairing. So fast a quench leaves more disorder than a real glass has, and the composition may really crystallise or unmix. VASP then calculated the cells in r²SCAN+rVV10 at one k-point, without spin. A learned potential proposes how the ions follow a strain or a field, and directions in which it slides are pinned. That can leave one cell's modulus a fifth too high. The moduli are Voigt's averages, an upper bound. Neighbours are counted within 1.32 times the cation's usual distance to its three nearest anions, and their means are over the cations. The mean bond length averages each kind of bond's median. The formation energy is from the elements' crystals and molecules, with no correction. The electrons' responses are plain r²SCAN's. The spectrum is of independent electrons on a finer mesh, with the empty bands raised by HSE06's shift. Tauc's line is fitted where α is 30,000 to 200,000 per cm, and no gap is given where it ends well below the cells' lowest transitions. The index is at 633 nm, from ε∞ in a finite field, with that spectrum's dispersion.", "check_against_measurements": {"summary": "Against measurements on dense films and bulk glasses of oxides and oxynitrides, this method's mean error, and its root-mean-square error in a change, were: density 1% low and 5% (45 cases); Young's modulus 18% low and 21% (29 cases); index 1% high and 3% (34 cases); dielectric constant κ 3% low and 37% (76 cases); Tauc gap 13% low and 23% (31 cases, and 1 with no value). Over amorphous materials of all sorts, they were 1% high and 2% for 50 bond lengths, and 1% high and 13% for 53 coordination numbers. No formation energy or thermal conductivity was compared.", "properties": {"density": {"bar": "met", "least_change_taken_as_resolved": "12%"}, "Young's modulus": {"bar": "missed, with an error in a change of 21% (23% among films), against a bar of 11% and 64% for predicting no change", "least_change_taken_as_resolved": "26%"}, "refractive index": {"bar": "missed, with an error in a change of 4.1% among films, against a bar of 3.5% and 19% for predicting no change", "least_change_taken_as_resolved": "7%"}, "dielectric constant κ": {"bar": "missed, with an error in a change of 37% (45% among films), against a bar of 15% and 90% for predicting no change", "least_change_taken_as_resolved": "57%"}, "mean bond length": {"bar": "missed, with an error in a change of 2.7% among films, against a bar of 2% and 22% for predicting no change", "least_change_taken_as_resolved": "4%"}, "mean coordination number": {"bar": "missed, with an error in a change of 13% (15% among films), against a bar of 10% and 69% for predicting no change", "least_change_taken_as_resolved": "17%"}}}, "atoms_in_the_cell": {"Ga": 4, "O": 57, "Sn": 12, "Zn": 27}, "density_g_per_cm3": 5.851, "youngs_modulus_gpa": 87.945, "mean_coordination": 4.674, "mean_bond_length_angstrom": 2.0, "formation_energy_ev_per_atom": -1.669, "bulk_modulus_gpa": 87.124, "shear_modulus_gpa": 33.018, "failures": [], "structure_from_the_learned_potential": {"cubic_cell_side_angstrom": 10.816, "positions_angstrom": {"Ga": [[7.596, 1.796, 10.775], [2.352, 10.746, 8.185], [2.824, 7.331, 10.004], [5.72, 7.298, 9.079]], "O": [[10.184, 4.345, 9.728], [5.962, 6.873, 0.078], [6.32, 5.621, 8.59], [7.914, 6.408, 3.438], [5.655, 8.546, 6.043], [4.692, 1.33, 4.093], [3.352, 0.718, 9.584], [7.579, 3.36, 9.691], [8.605, 4.358, 1.248], [6.9, 3.051, 6.734], [1.336, 2.392, 0.017], [2.671, 10.331, 3.976], [9.434, 1.678, 0.029], [10.529, 0.444, 4.885], [6.174, 3.421, 3.8], [0.44, 8.544, 4.257], [6.794, 0.757, 9.502], [4.441, 10.088, 0.957], [0.206, 2.516, 2.477], [3.358, 4.822, 0.031], [5.825, 9.465, 3.233], [0.479, 10.71, 8.146], [2.42, 3.787, 8.634], [2.305, 9.089, 9.541], [10.575, 5.971, 4.673], [4.922, 3.148, 9.333], [8.498, 6.654, 9.952], [2.292, 1.476, 6.769], [8.227, 10.317, 7.139], [1.084, 3.453, 4.939], [10.11, 2.667, 6.987], [6.825, 1.405, 1.617], [2.819, 7.049, 5.611], [3.916, 6.817, 8.579], [3.666, 2.099, 1.39], [0.846, 5.049, 6.997], [10.551, 7.72, 7.443], [5.397, 0.8, 6.693], [3.52, 7.43, 0.913], [7.248, 9.208, 1.069], [5.652, 9.074, 8.863], [0.622, 4.929, 1.599], [3.26, 4.911, 3.253], [5.226, 6.983, 2.841], [9.951, 7.712, 1.693], [9.441, 10.795, 2.443], [1.245, 10.644, 1.523], [3.978, 4.257, 6.418], [3.003, 9.716, 6.796], [8.252, 8.77, 4.278], [8.781, 5.111, 7.06], [6.049, 4.575, 1.414], [5.943, 5.921, 5.304], [8.942, 3.543, 4.218], [9.847, 9.492, 10.144], [1.09, 6.745, 9.901], [7.695, 0.786, 4.381]], "Sn": [[7.501, 10.539, 2.631], [10.472, 3.384, 0.659], [10.114, 4.272, 5.732], [3.214, 2.802, 10.282], [7.261, 5.143, 10.548], [9.72, 7.45, 3.634], [6.271, 1.935, 5.224], [6.44, 7.665, 4.439], [4.2, 5.554, 1.635], [2.187, 3.478, 6.644], [7.619, 4.491, 2.992], [5.412, 8.374, 1.388]], "Zn": [[6.839, 4.989, 6.703], [3.966, 8.045, 6.934], [6.357, 9.953, 7.212], [4.037, 5.531, 4.943], [8.963, 10.26, 5.428], [2.573, 10.246, 0.247], [6.036, 2.078, 8.217], [9.349, 6.53, 8.243], [1.826, 1.692, 1.845], [9.071, 3.404, 8.403], [0.645, 10.297, 3.401], [3.605, 0.433, 5.622], [0.264, 6.543, 0.777], [8.694, 8.229, 0.256], [1.364, 4.276, 3.218], [0.453, 8.694, 8.914], [9.693, 1.74, 3.674], [5.185, 10.663, 9.964], [0.98, 5.019, 8.988], [4.355, 4.759, 8.36], [2.377, 8.676, 4.779], [0.903, 6.877, 6.156], [10.302, 0.033, 0.67], [5.239, 2.467, 2.371], [4.181, 10.709, 2.868], [9.287, 10.441, 8.607], [0.287, 1.052, 6.587]]}}, "structure_relaxed_by_dft": {"cubic_cell_side_angstrom": 10.753, "positions_angstrom": {"Ga": [[7.537, 1.796, 10.751], [2.355, 10.677, 8.139], [2.71, 7.26, 9.927], [5.656, 7.262, 9.05]], "O": [[10.119, 4.238, 9.607], [6.041, 6.874, 0.092], [6.378, 5.636, 8.553], [7.875, 6.383, 3.369], [5.714, 8.508, 6.078], [4.694, 1.335, 4.086], [3.36, 0.721, 9.533], [7.521, 3.327, 9.636], [8.52, 4.203, 1.232], [6.934, 3.04, 6.757], [1.327, 2.294, 0.001], [2.673, 10.297, 3.957], [9.379, 1.535, 10.614], [10.469, 0.405, 4.86], [6.102, 3.468, 3.841], [0.479, 8.447, 4.285], [6.767, 0.734, 9.472], [4.39, 10.033, 0.967], [0.127, 2.484, 2.432], [3.281, 4.79, 0.027], [5.784, 9.398, 3.262], [0.478, 10.724, 8.158], [2.423, 3.716, 8.544], [2.249, 9.034, 9.456], [10.595, 5.839, 4.478], [4.923, 3.165, 9.341], [8.667, 6.518, 10.048], [2.31, 1.439, 6.714], [8.261, 10.388, 7.23], [1.099, 3.374, 4.851], [10.053, 2.632, 6.916], [6.799, 1.446, 1.672], [2.864, 6.991, 5.576], [3.885, 6.731, 8.539], [3.636, 2.083, 1.412], [0.891, 5.015, 6.89], [10.453, 7.692, 7.282], [5.372, 0.815, 6.694], [3.522, 7.375, 0.859], [7.156, 9.217, 1.068], [5.565, 9.035, 8.816], [0.543, 4.909, 1.467], [3.173, 4.878, 3.242], [5.16, 6.936, 2.853], [9.892, 7.726, 1.653], [9.37, 10.724, 2.434], [1.251, 10.565, 1.553], [4.036, 4.162, 6.353], [2.977, 9.623, 6.738], [8.242, 8.703, 4.31], [8.777, 5.111, 6.984], [5.978, 4.553, 1.409], [5.935, 5.902, 5.285], [8.853, 3.501, 4.217], [9.748, 9.433, 10.042], [0.991, 6.684, 9.723], [7.663, 0.785, 4.412]], "Sn": [[7.439, 10.49, 2.668], [10.406, 3.285, 0.597], [10.089, 4.229, 5.667], [3.189, 2.772, 10.228], [7.228, 5.105, 10.496], [9.696, 7.403, 3.571], [6.254, 1.956, 5.235], [6.418, 7.642, 4.432], [4.12, 5.514, 1.636], [2.217, 3.43, 6.544], [7.569, 4.46, 2.983], [5.36, 8.326, 1.404]], "Zn": [[6.834, 4.98, 6.671], [4.003, 7.99, 6.911], [6.415, 9.933, 7.24], [4.046, 5.473, 4.896], [8.936, 10.157, 5.508], [2.528, 10.169, 0.235], [5.99, 2.074, 8.207], [9.354, 6.487, 8.222], [1.795, 1.693, 1.894], [8.938, 3.358, 8.277], [0.662, 10.213, 3.414], [3.631, 0.419, 5.591], [10.618, 6.38, 0.509], [8.576, 8.252, 0.242], [1.214, 4.416, 3.182], [0.35, 8.727, 8.75], [9.603, 1.701, 3.679], [5.147, 10.608, 9.931], [0.978, 4.936, 8.879], [4.331, 4.721, 8.303], [2.416, 8.654, 4.801], [0.923, 6.85, 6.053], [10.258, 10.673, 0.7], [5.188, 2.521, 2.39], [4.133, 10.719, 2.812], [9.23, 0.072, 8.773], [0.307, 1.024, 6.537]]}}, "run_times": ["melt and quench on the learned potential PET-MAD-S 1.6 (with VASP's single points, to correct its pressure), 6 runs (100 to 102 atoms): 2,238 to 4,026 s each on 16 vCPUs (AMD EPYC, Intel Xeon).", "r²SCAN+rVV10 relaxation in VASP, 6 runs (100 to 102 atoms): 757 to 2,686 s each on 16 vCPUs (AMD EPYC).", "r²SCAN response to a field in VASP, 4 runs (100 to 102 atoms): 2,974 to 3,796 s each on 16 vCPUs (AMD EPYC).", "r²SCAN+rVV10 force constants in VASP, 4 runs (100 to 102 atoms): 1,782 to 2,143 s each on 16 vCPUs (AMD EPYC).", "r²SCAN+rVV10 elastic constants in VASP, 6 runs (100 to 102 atoms): 2,156 to 11,303 s each on 16 vCPUs (AMD EPYC, Intel Xeon).", "HSE06 levels in VASP, 4 runs (100 to 102 atoms): 225 to 498 s each on 16 vCPUs (AMD EPYC, Intel Xeon).", "r²SCAN optical spectrum in VASP, 4 runs (100 to 102 atoms): 2,106 to 2,851 s each on 16 vCPUs (AMD EPYC)."]}